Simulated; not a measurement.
{"formula": "RbTlNiBr6", "space_group": "P312", "property": "Bader charges", "method": {"name": "r²SCAN+U+rVV10 (U = 2.4 eV on Ni), with Bader's analysis of the density", "program": "our DFT code", "known_error": "In our tests on over 100 crystals, our DFT code's and VASP's mean charges of an element differed by 0.01 e in the median, and by about 0.3 e at most, in perchlorates, where our DFT code's match a calculation with all the electrons."}, "notes": ["A Bader charge is not an oxidation state: in a salt it's usually smaller, and in an alloy it also counts how the atoms share the space.", "Our own script averages the atoms' charges, and gives any maximum of the density on a bond between two like atoms of a non-metal or metalloid to those atoms.", "The values leave out spin–orbit coupling.", "The remaining notes are on the crystal's structure and ground state.", "In our tests on five chlorides and bromides, the gap in r²SCAN with a U was up to 1.5 eV too narrow.", "With spin–orbit coupling a gap in r²SCAN+U+rVV10 is usually too narrow, so it needn't be nearer the real one than the gap without.", "r²SCAN+U+rVV10 can choose the wrong magnetic order, or give one to a crystal that really has none."], "caution": "The crystal's structure or ground state is in some doubt; see the notes after the results.", "structure": {"cell": {"a": 6.845, "c": 7.558}, "sites": [["Rb", "1a", 0, 0, 0], ["Tl", "1d", "1/3", "2/3", 0.5], ["Ni", "1f", "2/3", "1/3", 0.5], ["Br", "6l", 0.376, 0.0217, 0.2984]], "relaxed_in": "r²SCAN+U+rVV10 (U = 2.4 eV on Ni)", "starting_structure": "a calculated one from the Alexandria database"}, "values": {"mean_charges_e": {"Rb": 0.86, "Tl": 1.17, "Ni": 1.04, "Br": -0.51}, "mean_basin_volumes_Å3": {"Rb": 29.3, "Tl": 19.5, "Ni": 11.2, "Br": 37.7}}, "ground_state": {"method": "r²SCAN+U+rVV10", "program": "our DFT code", "energy_above_hull_meV_per_atom": 42, "magnetic_order": "ferromagnetic", "kind_of_order_is_decided_in_this_method": false}, "notes_on_the_results": {"notes": ["The basins leave out 7% of the cell, where the density is under 0.001 electrons per bohr³.", "The remaining notes are on the crystal's structure and ground state.", "The magnetic order is undecided, since the lowest states are too close to rank with confidence."]}, "run_times": {"this_property": ["Our DFT code, r²SCAN+U+rVV10 single point with Bader charges (9 atoms, 180 k-points, spin-polarised): 30 s on 16 vCPUs (Intel Xeon)."]}}